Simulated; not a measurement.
{"material": "amorphous Si₇₅B₂₅ oxynitride with 50% N", "family": "silicate glasses and oxynitrides", "design": {"base": "Si", "second": "B", "second_percent": 25, "third": null, "third_percent": 0, "fourth": null, "fourth_percent": 0, "nitrogen": 50}, "nominal_atomic_percent": {"B": 10.0, "N": 30.0, "O": 30.0, "Si": 30.0}, "method": "One cell of this glass, which learned potentials quenched from the melt and DFT then relaxed. One cell's values scatter about the glass's. Springs kept the hot anions from pairing. So fast a quench leaves more disorder than a real glass has, and the composition may really crystallise or unmix. VASP then calculated the cells in r²SCAN+rVV10 at one k-point, without spin. A cell counts as relaxed if no force is over 0.15 eV/Å. A learned potential proposes how the ions follow a strain or a field, and directions in which it slides are pinned. That can leave one cell's modulus a fifth too high. The moduli are Voigt's averages, an upper bound. Neighbours are counted within 1.32 times the cation's usual distance to its three nearest anions, and their means are over the cations. The mean bond length averages each kind of bond's median. The formation energy is from the elements' crystals and molecules, whose runs had their own cutoff and k-meshes, with no correction. The electrons' responses are plain r²SCAN's. The spectrum is of independent electrons on a finer mesh, with the empty bands raised by HSE06's shift. Tauc's line is fitted where α is 30,000 to 200,000 per cm, and no gap is given where it ends well below the cells' lowest transitions. The index is at 633 nm, from ε∞ in a finite field, with that spectrum's dispersion.", "check_against_measurements": {"summary": "Against measurements on dense films and bulk glasses of oxides and oxynitrides, this method's mean error, and its root-mean-square error in a change, were: density 1% low and 5% (45 cases); Young's modulus 18% low and 21% (29 cases); index 1% high and 3% (34 cases); dielectric constant κ 3% low and 37% (76 cases); Tauc gap 13% low and 23% (31 cases, and 1 with no value). Over amorphous materials of all sorts, they were 1% high and 2% for 50 bond lengths, and 1% high and 13% for 53 coordination numbers. No formation energy or thermal conductivity was compared.", "properties": {"density": {"bar": "met", "least_change_taken_as_resolved": "12%"}, "Young's modulus": {"bar": "missed, with an error in a change of 21% (23% among films), against a bar of 11% and 64% for predicting no change", "least_change_taken_as_resolved": "26%"}, "refractive index": {"bar": "missed, with an error in a change of 4.1% among films, against a bar of 3.5% and 19% for predicting no change", "least_change_taken_as_resolved": "7%"}, "dielectric constant κ": {"bar": "missed, with an error in a change of 37% (45% among films), against a bar of 15% and 90% for predicting no change", "least_change_taken_as_resolved": "57%"}, "Tauc gap": {"bar": "missed, with an error in a change of 23%, against a bar of 9% and 39% for predicting no change", "least_change_taken_as_resolved": "26%"}, "mean bond length": {"bar": "missed, with an error in a change of 2.7% among films, against a bar of 2% and 22% for predicting no change", "least_change_taken_as_resolved": "4%"}, "mean coordination number": {"bar": "missed, with an error in a change of 13% (15% among films), against a bar of 10% and 69% for predicting no change", "least_change_taken_as_resolved": "17%"}}}, "caution": "Some of these results are doubtful; see the notes after them.", "atoms_in_the_cell": {"B": 10, "N": 30, "O": 30, "Si": 30}, "density_g_per_cm3": 2.692, "youngs_modulus_gpa": 156.161, "mean_coordination": 3.775, "mean_bond_length_angstrom": 1.639, "formation_energy_ev_per_atom": -1.849, "static_dielectric_constant": 6.109, "refractive_index": 1.781, "tauc_gap_ev": 4.673, "bulk_modulus_gpa": 109.083, "shear_modulus_gpa": 61.9, "electronic_dielectric_constant": 3.106, "hse06_gap_between_levels_at_gamma_ev": 4.808, "failures": [], "structure_from_the_learned_potential": {"cubic_cell_side_angstrom": 10.468, "positions_angstrom": {"B": [[2.582, 7.977, 8.679], [7.124, 3.819, 3.808], [4.145, 9.019, 6.953], [1.045, 1.18, 0.049], [3.746, 3.872, 10.46], [1.023, 1.538, 2.547], [6.217, 7.27, 7.458], [7.619, 1.396, 0.96], [8.455, 6.102, 7.354], [10.403, 0.089, 4.164]], "N": [[1.756, 8.077, 9.817], [1.501, 6.115, 5.364], [7.394, 0.027, 1.466], [6.809, 1.869, 10.285], [10.251, 2.65, 6.141], [9.298, 7.833, 5.091], [0.938, 1.142, 3.944], [2.077, 3.436, 5.112], [8.256, 4.394, 3.212], [5.745, 6.375, 8.536], [1.608, 4.391, 7.507], [4.293, 3.832, 1.339], [1.273, 2.954, 2.261], [0.364, 6.024, 9.308], [7.933, 9.716, 9.618], [7.468, 7.07, 6.831], [2.925, 6.586, 8.366], [4.997, 7.87, 6.897], [2.955, 9.086, 7.822], [2.381, 4.454, 10.338], [9.527, 5.476, 6.525], [5.256, 8.849, 2.475], [0.113, 6.693, 3.376], [1.479, 0.162, 9.669], [9.893, 4.459, 0.718], [4.15, 5.35, 6.157], [8.076, 8.124, 2.492], [10.08, 8.598, 0.536], [6.603, 4.238, 5.172], [8.332, 5.832, 8.772]], "O": [[2.917, 7.619, 3.524], [7.337, 7.406, 0.21], [5.314, 9.963, 10.384], [9.938, 8.463, 8.279], [2.406, 5.139, 2.901], [0.806, 2.433, 10.179], [6.081, 0.61, 8.084], [6.086, 6.803, 4.227], [5.095, 2.279, 6.308], [6.929, 9.063, 4.719], [3.564, 1.226, 8.248], [4.705, 5.008, 3.522], [9.489, 0.727, 7.857], [7.966, 9.579, 6.918], [8.6, 2.204, 1.501], [9.538, 0.262, 5.207], [10.358, 9.51, 3.306], [6.687, 3.514, 7.971], [3.668, 2.554, 3.462], [1.664, 0.848, 6.656], [6.791, 4.647, 10.43], [9.707, 3.659, 8.556], [6.329, 2.878, 3.101], [7.686, 1.952, 6.116], [4.582, 3.54, 9.439], [4.011, 6.708, 1.418], [4.463, 10.173, 6.267], [0.892, 0.707, 1.411], [4.875, 1.082, 1.873], [2.623, 9.164, 1.496]], "Si": [[4.351, 6.398, 7.535], [7.904, 8.409, 5.835], [8.798, 3.774, 1.83], [1.878, 5.368, 8.916], [10.219, 6.402, 5.214], [6.954, 6.177, 9.704], [9.153, 1.358, 6.382], [5.697, 10.206, 1.501], [0.128, 7.693, 9.584], [9.532, 8.082, 3.383], [10.386, 4.032, 7.126], [3.977, 5.285, 2.141], [6.59, 8.152, 3.411], [2.286, 0.225, 8.097], [1.021, 3.689, 0.707], [2.359, 3.479, 3.463], [6.25, 3.344, 9.534], [8.881, 9.715, 8.241], [8.237, 8.83, 0.766], [4.903, 2.575, 2.434], [9.564, 4.949, 9.53], [6.53, 3.045, 6.405], [1.354, 9.329, 0.415], [4.784, 0.982, 7.203], [3.698, 8.171, 2.187], [1.733, 6.546, 3.742], [5.431, 5.458, 4.897], [6.538, 0.251, 9.581], [1.221, 1.974, 5.52], [2.44, 4.835, 6.076]]}}, "structure_relaxed_by_dft": {"cubic_cell_side_angstrom": 10.452, "positions_angstrom": {"B": [[2.578, 7.965, 8.684], [7.124, 3.815, 3.817], [4.118, 8.998, 6.923], [1.034, 1.18, 0.012], [3.751, 3.865, 10.446], [1.031, 1.511, 2.528], [6.209, 7.28, 7.462], [7.621, 1.389, 0.954], [8.443, 6.108, 7.348], [10.396, 0.079, 4.141]], "N": [[1.765, 8.077, 9.831], [1.506, 6.094, 5.355], [7.383, 0.017, 1.454], [6.805, 1.863, 10.265], [10.232, 2.644, 6.115], [9.284, 7.828, 5.086], [0.949, 1.124, 3.924], [2.074, 3.432, 5.1], [8.263, 4.376, 3.224], [5.734, 6.393, 8.555], [1.602, 4.37, 7.499], [4.292, 3.831, 1.342], [1.265, 2.932, 2.25], [0.368, 6.013, 9.295], [7.928, 9.705, 9.598], [7.454, 7.066, 6.828], [2.911, 6.572, 8.37], [4.974, 7.857, 6.889], [2.93, 9.06, 7.799], [2.385, 4.433, 10.325], [9.508, 5.468, 6.514], [5.246, 8.837, 2.477], [0.106, 6.679, 3.371], [1.47, 0.161, 9.631], [9.88, 4.455, 0.716], [4.15, 5.34, 6.17], [8.056, 8.118, 2.496], [10.067, 8.591, 0.545], [6.593, 4.235, 5.177], [8.325, 5.86, 8.773]], "O": [[2.904, 7.606, 3.517], [7.3, 7.421, 0.228], [5.301, 9.938, 10.356], [9.947, 8.456, 8.274], [2.382, 5.125, 2.882], [0.784, 2.435, 10.157], [6.065, 0.606, 8.058], [6.078, 6.78, 4.208], [5.076, 2.288, 6.303], [6.901, 9.046, 4.726], [3.547, 1.224, 8.233], [4.663, 4.999, 3.541], [9.494, 0.73, 7.835], [7.964, 9.576, 6.91], [8.612, 2.192, 1.485], [9.522, 0.26, 5.176], [10.35, 9.482, 3.281], [6.695, 3.514, 7.96], [3.655, 2.531, 3.447], [1.664, 0.83, 6.621], [6.807, 4.644, 10.427], [9.669, 3.658, 8.536], [6.32, 2.882, 3.104], [7.663, 1.933, 6.097], [4.595, 3.543, 9.423], [3.993, 6.701, 1.415], [4.432, 10.162, 6.242], [0.893, 0.679, 1.379], [4.865, 1.086, 1.847], [2.629, 9.18, 1.505]], "Si": [[4.342, 6.388, 7.552], [7.891, 8.401, 5.834], [8.803, 3.759, 1.835], [1.874, 5.342, 8.905], [10.207, 6.398, 5.217], [6.949, 6.182, 9.707], [9.137, 1.35, 6.355], [5.683, 10.188, 1.495], [0.143, 7.678, 9.586], [9.512, 8.061, 3.375], [10.363, 4.02, 7.107], [3.963, 5.277, 2.146], [6.576, 8.138, 3.411], [2.272, 0.215, 8.068], [1.021, 3.688, 0.706], [2.348, 3.46, 3.454], [6.26, 3.342, 9.523], [8.886, 9.706, 8.232], [8.225, 8.835, 0.774], [4.901, 2.572, 2.429], [9.539, 4.946, 9.518], [6.52, 3.041, 6.398], [1.337, 9.337, 0.439], [4.766, 0.983, 7.182], [3.691, 8.165, 2.188], [1.723, 6.528, 3.734], [5.417, 5.446, 4.905], [6.528, 0.25, 9.553], [1.224, 1.967, 5.5], [2.445, 4.821, 6.078]]}}, "notes_on_the_results": {"known_limit": "Over the 6 cells of amorphous Si₇₅B₂₅ oxynitride with 50% N, 5 of the 60 B atoms have only two neighbours. The learned potential's fast quench often leaves such atoms, so boron's coordination here, and the properties that depend on it, needn't be a real glass's."}, "run_times": ["melt and quench on the learned potential PET-MAD-S 1.6 (with VASP's single points, to correct its pressure), 4 runs (100 atoms): 4,606 to 8,856 s each on 4 vCPUs (AMD EPYC, Intel Xeon).", "r²SCAN+rVV10 relaxation in VASP, 6 runs (100 atoms): 259 to 733 s each on 16 vCPUs (AMD EPYC, Intel Xeon).", "r²SCAN response to a field in VASP, 4 runs (100 atoms): 378 to 1,490 s each on 16 vCPUs (AMD EPYC, Intel Xeon).", "r²SCAN+rVV10 force constants in VASP, 4 runs (100 atoms): 385 to 553 s each on 16 vCPUs (AMD EPYC, Intel Xeon).", "r²SCAN+rVV10 elastic constants in VASP, 6 runs (100 atoms): 473 to 1,357 s each on 16 vCPUs (AMD EPYC, Intel Xeon).", "HSE06 levels in VASP, 4 runs (100 atoms): 95 to 136 s each on 16 vCPUs (AMD EPYC).", "r²SCAN optical spectrum in VASP, 4 runs (100 atoms): 308 to 570 s each on 16 vCPUs (AMD EPYC, Intel Xeon).", "melt and quench on the learned potential PET-MAD-S 1.6, 2 runs (100 atoms): 6,981 to 7,283 s each on 4 vCPUs (AMD EPYC)."]}